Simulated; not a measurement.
{"material": "amorphous Ge₃₉As₂₄Se₃₇", "family": "selector and phase-change alloys", "design": {"base": "Ge", "second": "Se", "second_percent": 37, "third": "As", "third_percent": 24, "fourth": null, "fourth_percent": 0}, "nominal_atomic_percent": {"As": 24.0, "Ge": 39.0, "Se": 37.0}, "method": "One cell of this glass, which learned potentials quenched from the melt and DFT then relaxed. One cell's values scatter about the glass's. The melts were cooled under a load, which was chosen to bring six trial glasses near their measured densities. So fast a quench leaves more disorder than a real glass has, and the composition may really crystallise or unmix. VASP then calculated the cells in r²SCAN+rVV10 at one k-point, without spin. A cell counts as relaxed if no force is over 0.15 eV/Å. A learned potential proposes how the ions follow a strain or a field, and directions in which it slides are pinned. That can leave one cell's modulus a fifth too high. The moduli are Voigt's averages, an upper bound. Neighbours are counted within 0.4 Å of the sum of their covalent radii but not across four-membered rings, and their means are over the atoms. The mean bond length averages each kind of bond's median. The formation energy is from the elements' crystals and molecules, whose runs had their own cutoff and k-meshes, with no correction. The electrons' responses are plain r²SCAN's. The spectrum is of independent electrons on a finer mesh, with the empty bands raised by HSE06's shift. Tauc's line is fitted where α is 100,000 to 400,000 per cm. The index is at 1550 nm, from that spectrum alone. The index leaves out the defects' absorption, below the Tauc gap or under 0.25 eV in r²SCAN. A nearly gapless cell's index can be a fifth from the others'.", "check_against_measurements": {"summary": "Against measurements on chalcogenide films and glasses, this method's mean error, and its root-mean-square error in a change, were: density 3% low and 4% (32 cases, and 1 with no value); Young's modulus 14% low and 20% (32 cases); index 7% high and 11% (18 cases); dielectric constant κ 4% high and 24% (8 cases, and 2 with no value); Tauc gap 22% low and 29% (27 cases). Over amorphous materials of all sorts, they were 1% high and 2% for 50 bond lengths, and 1% high and 13% for 53 coordination numbers. Between like materials the Tauc gap did no better than predicting no change. There were too few cases to judge dielectric constant κ. No formation energy or thermal conductivity was compared.", "properties": {"density": {"bar": "met", "least_change_taken_as_resolved": "10%"}, "Young's modulus": {"bar": "missed, with an error in a change of 20%, against a bar of 13% and 44% for predicting no change", "least_change_taken_as_resolved": "22%"}, "refractive index": {"bar": "missed, with an error in a change of 11%, against a bar of 3.5% and 22% for predicting no change", "least_change_taken_as_resolved": "13%"}, "mean bond length": {"bar": "missed, with an error in a change of 2.7% among films, against a bar of 2% and 22% for predicting no change", "least_change_taken_as_resolved": "4%"}, "mean coordination number": {"bar": "missed, with an error in a change of 13% (15% among films), against a bar of 10% and 69% for predicting no change", "least_change_taken_as_resolved": "17%"}}, "failed": {"Tauc gap, between like materials": "an error in a change of 29%, against a bar of 9% and 24% for predicting no change"}}, "atoms_in_the_cell": {"As": 24, "Ge": 39, "Se": 37}, "density_g_per_cm3": 4.775, "youngs_modulus_gpa": 34.818, "mean_coordination": 3.02, "mean_bond_length_angstrom": 2.46, "formation_energy_ev_per_atom": -0.055, "bulk_modulus_gpa": 24.818, "shear_modulus_gpa": 13.749, "failures": [], "structure_from_the_learned_potential": {"cubic_cell_side_angstrom": 13.77, "positions_angstrom": {"As": [[1.023, 0.372, 8.119], [2.168, 6.79, 12.373], [6.005, 9.713, 11.665], [13.0, 7.057, 9.607], [10.266, 10.436, 6.948], [12.058, 11.942, 1.131], [1.742, 6.566, 3.258], [0.69, 9.965, 7.684], [8.202, 9.163, 10.579], [10.378, 13.378, 0.148], [5.252, 6.614, 0.471], [0.184, 7.819, 4.683], [5.602, 13.433, 3.043], [0.956, 2.893, 13.101], [11.718, 9.659, 0.106], [5.457, 9.018, 0.256], [1.438, 8.025, 10.281], [10.804, 6.58, 6.501], [7.405, 5.865, 13.4], [5.725, 6.587, 9.652], [12.479, 13.539, 7.606], [0.134, 0.687, 5.834], [0.242, 0.834, 12.008], [9.322, 9.428, 0.728]], "Ge": [[8.622, 2.394, 4.363], [4.302, 9.242, 9.726], [13.034, 3.258, 1.089], [1.135, 10.379, 11.039], [2.572, 3.204, 10.344], [8.851, 11.948, 5.53], [2.68, 1.822, 0.735], [11.554, 1.088, 12.282], [13.383, 6.299, 6.774], [4.243, 11.616, 6.551], [12.276, 9.07, 3.256], [1.328, 9.853, 5.336], [10.961, 3.049, 9.072], [4.74, 5.002, 8.045], [8.736, 7.824, 12.623], [6.473, 12.002, 12.402], [4.782, 3.224, 3.645], [13.667, 5.685, 1.746], [11.069, 5.352, 4.415], [10.107, 1.694, 1.795], [2.138, 11.941, 7.927], [6.304, 4.915, 11.389], [6.655, 8.087, 6.741], [5.875, 5.347, 4.508], [0.34, 12.918, 0.095], [4.859, 1.276, 13.295], [7.687, 12.214, 2.461], [11.467, 10.14, 11.429], [12.779, 2.733, 6.512], [12.598, 11.294, 6.69], [5.584, 13.55, 5.498], [10.597, 8.68, 5.213], [6.08, 2.836, 7.549], [8.117, 8.327, 4.675], [3.058, 8.687, 13.678], [12.06, 5.342, 11.281], [6.647, 1.877, 2.798], [8.508, 11.662, 0.05], [5.625, 1.402, 10.919]], "Se": [[13.258, 4.336, 4.781], [10.961, 3.142, 13.482], [4.179, 4.122, 12.109], [0.039, 6.904, 13.456], [10.409, 2.556, 6.804], [2.799, 3.556, 2.387], [3.578, 10.318, 4.684], [4.334, 1.98, 5.734], [6.896, 2.137, 0.436], [10.841, 6.77, 12.846], [6.782, 13.145, 10.369], [10.424, 1.007, 10.225], [4.048, 1.529, 9.173], [1.383, 10.657, 13.378], [9.984, 4.947, 9.968], [6.786, 7.059, 3.054], [4.642, 6.719, 6.161], [11.291, 8.693, 9.529], [12.453, 1.512, 2.587], [2.452, 4.958, 8.571], [7.542, 4.261, 5.813], [13.289, 3.504, 8.745], [1.853, 13.616, 1.81], [9.542, 4.235, 2.973], [2.267, 8.647, 2.174], [7.761, 6.767, 8.36], [5.898, 10.234, 7.892], [9.763, 12.893, 3.533], [7.127, 10.561, 4.338], [13.014, 11.777, 10.612], [9.401, 11.253, 11.0], [3.02, 11.663, 10.175], [7.633, 13.621, 6.77], [11.553, 6.719, 2.445], [13.565, 11.507, 4.474], [4.625, 12.652, 13.666], [7.403, 2.966, 10.535]]}}, "structure_relaxed_by_dft": {"cubic_cell_side_angstrom": 13.797, "positions_angstrom": {"As": [[1.042, 0.224, 8.227], [1.756, 6.361, 12.11], [6.011, 9.862, 12.024], [13.052, 6.93, 9.514], [10.395, 10.353, 7.012], [12.25, 12.114, 1.296], [1.826, 6.596, 2.941], [0.799, 9.923, 7.521], [7.988, 9.165, 10.69], [10.48, 13.321, 0.203], [5.385, 6.849, 0.546], [0.264, 7.917, 4.32], [5.818, 13.483, 3.49], [0.913, 2.84, 12.956], [11.916, 9.823, 0.681], [6.081, 9.225, 0.617], [1.339, 8.036, 10.334], [10.955, 6.557, 6.503], [7.356, 5.746, 13.28], [5.648, 6.645, 9.657], [12.55, 13.501, 7.587], [0.284, 0.656, 5.905], [0.208, 0.714, 11.941], [8.586, 9.194, 0.802]], "Ge": [[8.395, 2.401, 4.61], [4.141, 9.108, 10.408], [13.079, 3.254, 0.972], [1.005, 10.425, 11.243], [2.489, 3.354, 10.323], [9.046, 11.922, 5.633], [2.702, 1.926, 0.584], [11.552, 0.986, 12.27], [13.563, 6.527, 6.569], [4.346, 11.687, 6.509], [12.125, 9.075, 3.123], [1.336, 9.96, 5.129], [10.999, 2.993, 9.082], [4.652, 5.065, 7.969], [8.611, 7.715, 12.589], [6.587, 12.168, 12.532], [4.61, 3.375, 3.61], [13.639, 5.738, 1.526], [11.204, 5.304, 4.429], [10.155, 1.718, 1.86], [2.256, 11.854, 7.928], [6.257, 4.919, 11.265], [6.546, 8.147, 6.768], [5.859, 5.432, 4.417], [0.469, 12.923, 0.07], [4.901, 1.348, 13.328], [7.884, 12.372, 2.54], [11.657, 9.67, 11.677], [12.978, 2.742, 6.588], [12.675, 11.244, 6.695], [5.805, 0.041, 6.015], [10.585, 8.64, 5.231], [5.492, 2.648, 7.197], [8.121, 8.441, 4.839], [3.468, 7.897, 13.079], [12.062, 5.355, 11.347], [6.524, 1.966, 2.94], [8.747, 11.512, 13.602], [5.6, 1.42, 10.926]], "Se": [[13.478, 4.406, 4.886], [10.973, 3.104, 13.479], [4.13, 4.248, 12.037], [13.761, 7.228, 13.452], [10.591, 2.58, 6.744], [2.922, 3.855, 1.982], [3.469, 10.698, 4.47], [3.499, 2.794, 5.604], [6.812, 2.364, 0.581], [10.862, 7.024, 12.741], [6.762, 13.195, 10.414], [10.361, 0.967, 10.222], [3.883, 1.483, 9.271], [1.662, 10.882, 13.463], [10.055, 4.957, 9.909], [7.134, 7.064, 3.158], [4.593, 6.81, 6.03], [11.461, 8.616, 9.366], [12.527, 1.63, 2.618], [2.351, 5.106, 8.546], [7.306, 4.273, 5.921], [13.361, 3.361, 8.893], [1.916, 0.03, 1.789], [9.586, 4.073, 3.172], [2.636, 8.423, 1.639], [7.681, 6.813, 8.367], [5.438, 9.918, 7.965], [9.975, 13.049, 3.757], [7.241, 10.69, 4.438], [12.923, 11.719, 10.662], [9.527, 10.997, 11.221], [2.942, 11.574, 10.256], [7.9, 13.267, 7.157], [11.51, 6.63, 2.382], [13.327, 11.418, 4.355], [4.808, 12.814, 0.099], [7.365, 2.961, 10.468]]}}, "run_times": ["melt and quench on a learned NEP in LAMMPS, and an anneal on PET-MAD-S 1.6, 6 runs (100 atoms): 1,616 to 1,730 s each on 4 vCPUs (AMD EPYC).", "r²SCAN+rVV10 relaxation in VASP, 6 runs (100 atoms): 776 to 1,259 s each on 16 vCPUs (AMD EPYC, Intel Xeon).", "r²SCAN response to a field in VASP, 4 runs (100 atoms): 1,705 to 5,195 s each on 16 vCPUs (AMD EPYC, Intel Xeon).", "r²SCAN+rVV10 force constants in VASP, 4 runs (100 atoms): 353 to 937 s each on 16 vCPUs (AMD EPYC, Intel Xeon).", "r²SCAN+rVV10 elastic constants in VASP, 5 runs (100 atoms): 860 to 1,208 s each on 16 vCPUs (AMD EPYC, Intel Xeon).", "HSE06 levels in VASP, 4 runs (100 atoms): 171 to 210 s each on 16 vCPUs (AMD EPYC).", "r²SCAN optical spectrum in VASP, 4 runs (100 atoms): 552 to 599 s each on 16 vCPUs (AMD EPYC).", "r²SCAN+rVV10 elastic constants in VASP, with no result: 1,540 s on 16 vCPUs (AMD EPYC)."]}